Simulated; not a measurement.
{"formula": "VWMo", "space_group": "C2/m", "property": "electric field gradients and quadrupole couplings", "method": {"name": "r²SCAN", "program": "dft", "known_error": "In our tests on 74 crystals, 83 quadrupole couplings of various elements lay typically 10% from the measured ones, and within 25% four times in five, though small ones can be far off."}, "notes": ["The gradients are for atoms at rest. Vzz is the tensor's principal value of largest size. A coupling is the size of eQVzz/h, for the isotope's tabulated quadrupole moment Q (Stone, IAEA, INDC(NDS)-0833, 2021).", "Spin–orbit coupling is left out, which can move the gradients at and beside W. In our tests it moved some heavy elements' by next to nothing, and Bi's in Bi₂Se₃ by over half.", "We haven't compared a gradient at W with measurement, so the known error doesn't cover it."], "caution": "Some of these results are doubtful; see the notes after them.", "values": {"sites": {"V": {"Vzz_1e21_V_per_m2": 0.32, "asymmetry": 0.61, "Vzz_axis": "at 45° to its shortest bond (to Mo)", "isotope": "51V", "quadrupole_coupling_size_MHz": 0.396, "highest_NQR_line_MHz": 0.082}, "W": {"Vzz_1e21_V_per_m2": -3.36, "asymmetry": 0.49}, "Mo": {"Vzz_1e21_V_per_m2": 1.0, "asymmetry": 0.72, "isotope": "95Mo", "quadrupole_coupling_size_MHz": 0.532, "highest_NQR_line_MHz": 0.147}}}, "structure": {"cell": {"a": 9.304, "b": 4.371, "c": 5.358, "beta": 124.87}, "sites": [["V", "4i", 0.1674, 0, 0.2512], ["W", "4i", 0.4994, 0, 0.2472], ["Mo", "4i", 0.1671, 0, 0.7474]], "relaxed_in": "r²SCAN", "starting_structure": "a calculated one from the Alexandria database"}, "ground_state": {"method": "r²SCAN", "program": "dft", "energy_above_hull_meV_per_atom": 5, "magnetic_order": "none"}, "notes_on_the_results": {"notes": ["At V, a coarser mesh of k-points changes the gradient by 13%.", "By Löwdin's projections, V's d orbitals hold 3.90 electrons, and dxy + dx²−y² − (dxz + dyz)/2 − dz² is +0.02, with z along the axis of Vzz. These counts move charge from anions to cations, so they compare only between sites with like neighbours, and to about 0.03 electron. A positive imbalance makes Vzz more positive, but uneven p orbitals, which aren't counted, often outweigh it.", "At W and Mo, a coarser mesh of k-points may change the gradient by up to a quarter, or by 0.04 × 10²¹ V/m² where it is small.", "The remaining notes are on the crystal's structure and ground state.", "Another structure of this formula, one from OQMD in space group I4mm, lies 5 meV per atom below the crystal."]}, "run_times": {"this_property": ["r²SCAN single point with electric field gradients, 2 runs (6 atoms): 13 s (2,025 k-points) and 23 s (4,500 k-points) on 16 vCPUs (AMD EPYC).", "r²SCAN single point (6 atoms, 972 k-points): 33 s on 4 vCPUs (AMD EPYC).", "Together these used 12 vCPU-minutes."]}}